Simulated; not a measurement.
{"title": "First ligand exchange, on hydroxylated monoclinic ZrO₂(-111), with 2.3 terminal OH, 2.3 bridging OH and 2.3 H₂O per nm²: HfCl₄ binds at O–H and loses Cl as HCl", "sort": "first ligand exchange", "process": "Steps of this sort occur in a precursor's half-cycle of atomic layer deposition. These molecules and this surface are one of many combinations that were calculated for comparison, and need not be a working process.", "equation": "O–H* + HfCl₄ → O–HfCl₃* + HCl", "notation": "A star marks what is bound to the surface.", "surface": "hydroxylated monoclinic ZrO₂(-111), with 2.3 terminal OH, 2.3 bridging OH and 2.3 H₂O per nm²", "molecules": ["HfCl₄, hafnium tetrachloride", "HCl, hydrogen chloride"], "series": [{"series": "on several surfaces: HfCl₄ binds at X–H and loses Cl as HCl", "what_changes": "the surface", "here": "hydroxylated monoclinic ZrO₂(-111), with 2.3 terminal OH, 2.3 bridging OH and 2.3 H₂O per nm²"}, {"series": "on hydroxylated monoclinic ZrO₂(-111), with 2.3 terminal OH, 2.3 bridging OH and 2.3 H₂O per nm²: MCl₄ binds at O–H and loses Cl as HCl", "what_changes": "the central atom M", "here": "Hf"}, {"series": "on hydroxylated monoclinic ZrO₂(-111), with 2.3 terminal OH, 2.3 bridging OH and 2.3 H₂O per nm²: HfL₄ binds at O–H and loses L as HL", "what_changes": "the ligand L", "here": "Cl"}], "method": {"slab": "The slab was cut from the bulk crystal, with 3 trilayers, of which the lowest is held. Water was partly split on it, at places that were sought with the learned potential PET-MAD and ranked in r²SCAN+rVV10. Its back has the same ending, which is held too. The cell has r²SCAN+rVV10's own lattice constants. For this record DFT relaxed all but the 54 held atoms of the slab's 144 (Zr₃₆H₂₄O₈₄), in a periodic cell of 11.97 by 12.18 Å at 114° (1.33 nm²) that is 27.5 Å high. Any DFT that went into making the slab beforehand, as for its lattice constants, was done in our DFT code, another plane-wave PAW code.", "dft": "Plane-wave PAW DFT in VASP 6.6.1, with a cutoff of 500 eV, the Γ point alone, Gaussian smearing of 0.01 eV and a dipole correction. Each gas is one molecule in a box, at the same cutoff. The PAW datasets are VASP's Cl_h, H_GW, Hf_sv_GW, O_GW_new and Zr_sv_GW, whose projectors are applied in real space on slabs. Structures were converged on r²SCAN+rVV10's own forces, to 0.03 eV/Å unless a doubt says otherwise, by our optimiser, in which a learned potential only chooses the next point. Each energy is then a single point from a fresh start, with its total moment held at a whole number. Where a closed shell on a slab had orbitals that polarise easily, or a narrow gap, a start with opposed moments was tried too, and a triplet if that won, if the gap was narrow or, in r²SCAN+rVV10, if one atom had filled and empty levels close together. A molecule with a small gap was tried at other total moments. Other methods began from r²SCAN+rVV10's moments, and on a slab kept an open shell's total. The lowest state is given, and that search can miss a lower one. The values in HSE06-D3(BJ), rev-vdW-DF2 and RPBE are such single points on r²SCAN+rVV10's structures, and not those methods' own minima or saddles. RPBE has no dispersion term, so can put a state that dispersion binds, as it does a large adsorbed molecule, far too high. Short launches in RPBE start each run, seed its spins, and print the charges of r²SCAN+rVV10's orbitals, which they then hold still. Their energies and forces, of which VASP can warn, aren't used.", "search": "Paths were searched with the potential PET-MAD (PET-MAD-S 1.6, learned from r²SCAN without spin), with D3(BJ) added. From 30 choices of reacting atoms it relaxed 202 poses with the bonds half made, tried to climb from 33 of them to saddles, and drove the bonds from 20 other starts, and found 10 paths, repeats included. The choices were of these sorts: at an OH₂ bonded to one Zr, with that group's own hydrogen; at an OH bonded to one Zr, with that group's own hydrogen; at an OH bonded to two Zr, with that group's own hydrogen; at an OH₂ bonded to one Zr, with the proton of a neighbour, an OH bonded to one Zr; at an OH bonded to two Zr, with the proton of a neighbour, an OH bonded to one Zr; at an OH bonded to one Zr, with the proton of a neighbour, an OH₂ bonded to one Zr; at an OH bonded to one Zr, with the proton of a neighbour, an OH bonded to two Zr; at an OH bonded to one Zr, with that group's own hydrogen, from a start that also touches an OH₂ bonded to one Zr; and 4 more. A second learned potential made 172 further searches for saddles and relaxed 200 poses of the adsorbed gas. 4 of the lowest paths were then tried in DFT. The record gives one that runs downhill from the gas if there is one, and otherwise the lowest, preferring those without side reactions. Each saddle has a negative curvature in DFT, and was followed down on both sides. A lower path, or another reaction altogether, may exist. Any barrier between the gas and the path's start wasn't searched for in DFT.", "zero_point_terms": "They are harmonic, from the vibrations of 12 atoms at and around the reacting bonds, with all the others held. Each is for r²SCAN+rVV10's own states, and needn't suit a method whose value is between others. DFT's are from central differences of 0.03 Å, which soften the turning of an X–H, so that a free H₂'s or HF's reads up to about 200i cm⁻¹. "}, "known_errors": ["This sort of step missed our check against measurements. Against 4 measured apparent activation energies, of silanes with silica's OH and of water with Al–CH₃, with zero-point terms added, r²SCAN+rVV10 was off by 0.27 eV on average (31% of their mean size), and too low in 2. On the same structures the error was 0.26 eV (30%) in HSE06-D3(BJ), 0.28 eV (33%) in rev-vdW-DF2, 0.48 eV (56%) in RPBE. Of 5 differences over 0.3 eV between those cases, r²SCAN+rVV10 had the right sign in 3, and was off by 0.45 eV (55%) on average. One reference was measured in supercritical CO₂, and one is our slope through two measured rates. No barrier of a metal precursor, or on a nitride, was checked. As a rough test of energies, one molecule's ligand exchanges in r²SCAN+rVV10 released this share of a whole cycle's measured heat, which includes the film's condensation: 72% for Al₂O₃. These checks, and any counts of repeated searches, are from calculations in our DFT code, another code. On our DFT code's structures for 81 cases, VASP's barriers and energies differed from that code's by a mean 0.016 eV in r²SCAN+rVV10 (1.4% of their mean size), by 0.009 eV or less in HSE06-D3(BJ) and RPBE (under 1%), and by 0.031 eV in rev-vdW-DF2 (3%). In the 38 quickest of 64 cases that were repeated whole, r²SCAN+rVV10's values differed by a median 0.013 eV (1%). But three of those searches ended with another path or site, and had values up to fourfold, or 1.5 eV, apart.", "In 97 random steps of this kind, searched with one potential, a second search with twice the tries found a path more than 0.1 eV lower, or one with no barrier, in 16, where barriers averaged 0.9 eV. Three slower ones hadn't ended, and neither search can find a mechanism that wasn't among its routes.", "In our DFT code, a finer k-mesh moved barriers and reaction energies by under 0.01 eV on average (under 1%), and by 0.17 eV at most.", "Energies are electronic ones, extrapolated to no smearing, with no zero-point, thermal or entropy terms and no spin–orbit coupling. They hold for this slab and coverage, and the slab's size wasn't varied for this case."], "doubts": ["Some of these results are doubtful; see the notes after them."], "reacting_bonds": {"site_and_mechanism": "at an OH₂ bonded to one Zr, with that group's own hydrogen, from a start that also touches an OH bonded to one Zr", "bonds_to_form": ["H140–Cl147", "Hf145–O134"], "bonds_to_break": ["O134–H140"], "pairs_that_the_search_drew_together": ["Hf145–O131"], "bonds_free_to_break_or_stay": ["Hf145–Cl147"]}, "outcome": "One saddle was found on the path.", "values": [{"quantity": "barrier", "definition": "The energy of the saddle less that of the adsorbed complex. The path itself starts 0.99 eV above the latter, and no barrier between those two was calculated.", "eV": {"r²SCAN+rVV10": 1.59, "HSE06-D3(BJ)": 1.6, "rev-vdW-DF2": 1.39, "RPBE": 0.8}, "agreement": "The slab's 3 methods with dispersion span 0.21 eV, or 13% of r²SCAN+rVV10's value.", "zero_point_term_to_add_eV": {"r²SCAN+rVV10": -0.12}}, {"quantity": "saddle's energy from the gas", "definition": "The energy of the saddle less that of the reactants apart. It's negative where the saddle lies below the gas's level.", "eV": {"r²SCAN+rVV10": -1.34, "HSE06-D3(BJ)": -1.48, "rev-vdW-DF2": -1.04, "RPBE": 0.29}, "agreement": "The slab's 3 methods with dispersion agree on the sign, and span 0.44 eV, or 33% of r²SCAN+rVV10's value. RPBE, without dispersion, has the opposite sign to r²SCAN+rVV10.", "zero_point_term_to_add_eV": {"r²SCAN+rVV10": -0.09}}, {"quantity": "reverse barrier", "definition": "The energy of the saddle less that of the path's end.", "eV": {"r²SCAN+rVV10": 0.98, "HSE06-D3(BJ)": 1.03, "rev-vdW-DF2": 0.86, "RPBE": 0.46}, "agreement": "The slab's 3 methods with dispersion span 0.17 eV, or 17% of r²SCAN+rVV10's value.", "zero_point_term_to_add_eV": {"r²SCAN+rVV10": -0.01}}, {"quantity": "adsorption energy", "definition": "The energy of the adsorbed complex less that of the reactants apart. It's negative where the gas binds. The value includes a change of the surface's own, in which O134–H138 parted. Places near the reacting sites were searched, and DFT also began from the lowest pose of a separate search over the whole face.", "eV": {"r²SCAN+rVV10": -2.93, "HSE06-D3(BJ)": -3.07, "rev-vdW-DF2": -2.43, "RPBE": -0.51}, "agreement": "The slab's 3 methods with dispersion agree on the sign, and span 0.64 eV, or 22% of r²SCAN+rVV10's value. RPBE, without dispersion, has the same sign as r²SCAN+rVV10.", "zero_point_term_to_add_eV": {"r²SCAN+rVV10": 0.03}}, {"quantity": "reaction energy", "definition": "The energy of the products apart less that of the reactants apart. It's negative where the step releases energy. The surface after was relaxed from this path's end, and may not be in its lowest form.", "eV": {"r²SCAN+rVV10": -1.97, "HSE06-D3(BJ)": -2.14, "rev-vdW-DF2": -1.59, "RPBE": -0.24}, "agreement": "The slab's 3 methods with dispersion agree on the sign, and span 0.55 eV, or 28% of r²SCAN+rVV10's value. RPBE, without dispersion, has the same sign as r²SCAN+rVV10.", "zero_point_term_to_add_eV": {"r²SCAN+rVV10": -0.13}}, {"quantity": "reaction energy before anything leaves", "definition": "The energy of the path's end less that of the reactants apart.", "eV": {"r²SCAN+rVV10": -2.33, "HSE06-D3(BJ)": -2.51, "rev-vdW-DF2": -1.9, "RPBE": -0.16}, "agreement": "The slab's 3 methods with dispersion agree on the sign, and span 0.61 eV, or 26% of r²SCAN+rVV10's value. RPBE, without dispersion, has the same sign as r²SCAN+rVV10.", "zero_point_term_to_add_eV": {"r²SCAN+rVV10": -0.09}}, {"quantity": "desorption energy of what leaves", "definition": "The energy of the products apart less that of the path's end. It includes the surface's relaxation afterwards, and no barrier to it was searched for.", "eV": {"r²SCAN+rVV10": 0.35, "HSE06-D3(BJ)": 0.37, "rev-vdW-DF2": 0.31, "RPBE": -0.07}, "agreement": "The slab's 3 methods with dispersion agree on the sign, and span 0.06 eV, or 17% of r²SCAN+rVV10's value. RPBE, without dispersion, has the opposite sign to r²SCAN+rVV10.", "zero_point_term_to_add_eV": {"r²SCAN+rVV10": -0.04}}], "rate_constants": {"about": "log₁₀ of rates in s⁻¹ over one saddle at one site, by harmonic transition-state theory. Each takes its method's energies, and r²SCAN+rVV10's quantum vibrations of the atoms that the zero-point terms cover, with those under 50 cm⁻¹ raised to that. The spread is that of the methods with dispersion. It isn't the whole error, since tunnelling, other paths, anharmonic motion and the other atoms' entropy are left out. None is given where a barrier is too low for the theory, or from a molecule that the method binds by under 3kT. They haven't been checked against measurements, and aren't rates of growth or etching.", "tables": [{"of": "From the adsorbed complex over the saddle. The molecule can desorb instead, so this doesn't rank gases by how readily they react.", "rates": [{"celsius": 100, "log10_per_second": {"r²SCAN+rVV10": -6.9, "HSE06-D3(BJ)": -7.0, "rev-vdW-DF2": -4.2, "RPBE": 3.7}, "spread_in_decades": 2.8}, {"celsius": 200, "log10_per_second": {"r²SCAN+rVV10": -2.7, "HSE06-D3(BJ)": -2.8, "rev-vdW-DF2": -0.5, "RPBE": 5.7}, "spread_in_decades": 2.3}, {"celsius": 300, "log10_per_second": {"r²SCAN+rVV10": 0.0, "HSE06-D3(BJ)": 0.0, "rev-vdW-DF2": 1.8, "RPBE": 7.0}, "spread_in_decades": 1.8}, {"celsius": 400, "log10_per_second": {"r²SCAN+rVV10": 2.0, "HSE06-D3(BJ)": 1.9, "rev-vdW-DF2": 3.5, "RPBE": 7.9}, "spread_in_decades": 1.6}]}, {"of": "Backwards from the path's end over the saddle. The molecule can desorb instead, so this doesn't rank gases by how readily they react.", "rates": [{"celsius": 100, "log10_per_second": {"r²SCAN+rVV10": -1.2, "HSE06-D3(BJ)": -1.8, "rev-vdW-DF2": 0.4, "RPBE": null}, "spread_in_decades": 2.2}, {"celsius": 200, "log10_per_second": {"r²SCAN+rVV10": 1.5, "HSE06-D3(BJ)": 1.0, "rev-vdW-DF2": 2.8, "RPBE": null}, "spread_in_decades": 1.8}, {"celsius": 300, "log10_per_second": {"r²SCAN+rVV10": 3.3, "HSE06-D3(BJ)": 2.9, "rev-vdW-DF2": 4.3, "RPBE": null}, "spread_in_decades": 1.4}, {"celsius": 400, "log10_per_second": {"r²SCAN+rVV10": 4.5, "HSE06-D3(BJ)": 4.2, "rev-vdW-DF2": 5.4, "RPBE": null}, "spread_in_decades": 1.2}]}]}, "notes": ["A separate search over sites and conformers found no product of this equation alone that lies more than 0.05 eV below this path's.", "HSE06-D3(BJ)'s exact exchange is on VASP's coarser grid (PRECFOCK = Fast). "], "states": {"about": "All of these are r²SCAN+rVV10's, unless a key names another method. An atom's number is its place in the cell, and a bonded neighbour is any atom within about 1.3 times the sum of the covalent radii, which at a saddle can be a mere contact. Energies count from the surface before the step, with any arriving gas far away. An imaginary wavenumber is from DFT's curvature along a direction that the optimiser's model gave, so its size is roughly a lower limit. Stiff vibrations are the harmonic ones above 1300 cm⁻¹, of the atoms around the reacting bonds alone. A slab's gap and edges are those of the whole thin slab at its k-points, surface states and underside included, so they aren't the material's own. Where a molecule has no bound empty level, its LUMO is a state of its box. The dipole is the whole cell's, and is positive where its positive end is on top. Bader's charges are from VASP's smooth valence density, in basins that critic2 found, and in tests lay up to 0.23 e from those of our DFT code (about 6% of Si's, and 10% of H's). ", "in_order": [{"state": "the surface before the step", "is": "a minimum", "lengths_Å": {"O134–H140": 0.97}, "stiff_vibrations_per_cm": [1656, 2918, 3722, 3794], "bonded_neighbours_Å": {"O131": "H142 0.96, Zr105 2.11", "O134": "H140 0.97, H138 1.01, Zr113 2.32", "H140": "O134 0.97"}, "bader_charges_e": {"O131": -1.32, "O134": -1.33, "H140": 0.66}, "gap_eV": {"r²SCAN+rVV10": 4.48, "HSE06-D3(BJ)": 5.58}, "band_edges_from_the_vacuum_eV": {"r²SCAN+rVV10": {"highest_filled": -6.65, "lowest_empty": -2.17}, "HSE06-D3(BJ)": {"highest_filled": -7.37, "lowest_empty": -1.79}}, "dipole_e_Å": -0.01}, {"state": "the arriving gas", "is": "a molecule of HfCl₄", "lengths_Å": {"Hf145–Cl147": 2.3}, "bonded_neighbours_Å": {"Hf145": "Cl149 2.30, Cl148 2.30, Cl147 2.30, Cl146 2.30", "Cl147": "Hf145 2.30"}, "bader_charges_e": {"Hf145": 2.32, "Cl147": -0.58}, "homo_lumo_gap_eV": {"r²SCAN+rVV10": 5.87, "HSE06-D3(BJ)": 6.8}}, {"state": "the adsorbed complex", "is": "a minimum off the path, the lowest that was found with the gas whole, which may lie at another site", "energy_eV": -2.93, "lengths_Å": {"Hf145–Cl147": 2.45, "Hf145–O121": 2.11, "Hf145–O134": 2.15}, "stiff_vibrations_per_cm": [1595, 3183, 3755, 3815], "bonded_neighbours_Å": {"O121": "Hf145 2.11, Zr100 2.18, Zr113 2.32, Zr115 2.46", "O134": "H140 0.97, Hf145 2.15, Zr113 2.25", "Hf145": "O121 2.11, O134 2.15, Cl149 2.37, Cl148 2.40, Cl147 2.45, Cl146 2.51", "Cl147": "Hf145 2.45"}, "bader_charges_e": {"O121": -1.37, "O134": -1.34, "Hf145": 2.5, "Cl147": -0.68, "sum over the atoms from the gas": -0.18}, "gap_eV": {"r²SCAN+rVV10": 4.38, "HSE06-D3(BJ)": 5.48}, "dipole_e_Å": -0.71, "other_bonds_since_the_reactants": "Zr115–Cl146, O121–Hf145 and O131–H138 formed, and O134–H138 parted"}, {"state": "the path's start", "is": "a minimum", "energy_eV": -1.94, "lengths_Å": {"H140–Cl147": 2.38, "Hf145–O134": 2.41, "O134–H140": 0.98, "Hf145–O131": 2.09, "Hf145–Cl147": 2.4}, "other_bonds_since_the_reactants": "Zr115–Cl146 formed"}, {"state": "the saddle", "is": "a saddle", "energy_eV": -1.34, "lengths_Å": {"H140–Cl147": 1.36, "Hf145–O134": 2.15, "O134–H140": 1.59, "Hf145–O131": 2.01, "Hf145–Cl147": 2.82}, "angles_deg": {"O134–H140–Cl147": 145, "Hf145–Cl147–H140": 63, "H140–O134–Hf145": 84, "Cl147–Hf145–O134": 67}, "stiff_vibrations_per_cm": [2007, 3600, 3606], "bonded_neighbours_Å": {"O131": "H142 0.97, Hf145 2.01, Zr105 2.34", "O134": "H138 0.98, Hf145 2.15, Zr113 2.32", "H140": "Cl147 1.36", "Hf145": "O131 2.01, O134 2.15, Cl148 2.34, Cl149 2.38, Cl146 2.51, Cl147 2.82", "Cl147": "H140 1.36, Hf145 2.82"}, "bader_charges_e": {"O131": -1.33, "O134": -1.34, "H140": 0.44, "Hf145": 2.51, "Cl147": -0.46}, "gap_eV": {"r²SCAN+rVV10": 4.42, "HSE06-D3(BJ)": 5.52}, "dipole_e_Å": -0.62, "other_bonds_since_the_reactants": "Zr115–Cl146 formed"}, {"state": "the path's end", "is": "a minimum", "energy_eV": -2.33, "lengths_Å": {"H140–Cl147": 1.28, "Hf145–O134": 2.06, "O134–H140": 4.35, "Hf145–O131": 2.08, "Hf145–Cl147": 4.51}, "stiff_vibrations_per_cm": [2923, 3742, 3805], "bonded_neighbours_Å": {"O131": "H142 0.97, Hf145 2.08, Zr105 2.24", "O134": "H138 0.96, Hf145 2.06, Zr113 2.19", "H140": "Cl147 1.28", "Hf145": "O134 2.06, O131 2.08, O110 2.12, Cl149 2.38, Cl148 2.46, Cl146 2.53", "Cl147": "H140 1.28"}, "bader_charges_e": {"O131": -1.31, "O134": -1.33, "H140": 0.31, "Hf145": 2.55, "Cl147": -0.28}, "gap_eV": {"r²SCAN+rVV10": 4.45, "HSE06-D3(BJ)": 5.55}, "dipole_e_Å": -0.55, "other_bonds_since_the_reactants": "O110–Hf145 and Zr115–Cl146 formed"}, {"state": "the surface after the step", "is": "a minimum", "lengths_Å": {"Hf145–O134": 2.06, "Hf145–O131": 2.08}, "stiff_vibrations_per_cm": [3743, 3809], "bonded_neighbours_Å": {"O131": "H142 0.97, Hf145 2.08, Zr105 2.24", "O134": "H138 0.96, Hf145 2.06, Zr113 2.19", "Hf145": "O134 2.06, O131 2.08, O110 2.13, Cl149 2.37, Cl148 2.45, Cl146 2.53"}, "bader_charges_e": {"O131": -1.33, "O134": -1.32, "Hf145": 2.55}, "gap_eV": {"r²SCAN+rVV10": 4.44, "HSE06-D3(BJ)": 5.55}, "band_edges_from_the_vacuum_eV": {"r²SCAN+rVV10": {"highest_filled": -7.59, "lowest_empty": -3.14}, "HSE06-D3(BJ)": {"highest_filled": -8.32, "lowest_empty": -2.77}}, "dipole_e_Å": -0.69, "other_bonds_since_the_reactants": "O110–Hf145 and Zr115–Cl146 formed"}, {"state": "the leaving gas", "is": "a molecule of HCl", "lengths_Å": {"H140–Cl147": 1.28}, "stiff_vibrations_per_cm": [2970], "bonded_neighbours_Å": {"H140": "Cl147 1.28", "Cl147": "H140 1.28"}, "bader_charges_e": {"H140": 0.29, "Cl147": -0.29}, "homo_lumo_gap_eV": {"r²SCAN+rVV10": 7.79, "HSE06-D3(BJ)": 8.31}}]}, "structures": {"about": "Positions in Å of the reacting groups and the atoms that hold them, with the vacuum along +z. The slab is periodic in its plane, so two bonded atoms may be printed a cell apart. The minima and saddles are r²SCAN+rVV10's.", "the path's start": "Zr105 -3.65 9.42 14.81; O110 -5.63 8.89 15.01; Zr113 -6.79 10.72 14.97; Zr115 -6.91 7.29 15.29; O131 -3.84 8.87 16.98; O134 -5.98 11.01 17.31; H138 -5.42 11.80 17.11; H140 -6.62 11.29 17.98; H142 -2.89 8.83 17.17; Hf145 -4.80 9.48 18.74; Cl146 -6.71 7.99 18.05; Cl147 -6.31 10.59 20.23; Cl148 -3.72 7.94 20.11; Cl149 -3.18 11.25 18.73", "the saddle": "Zr105 -3.64 9.43 14.80; O110 -5.60 8.89 15.10; Zr113 -6.80 10.73 15.04; Zr115 -6.92 7.29 15.28; O131 -3.79 8.84 17.06; O134 -6.28 10.88 17.29; H138 -5.84 11.75 17.25; H140 -7.10 11.01 18.64; H142 -2.83 8.80 17.24; Hf145 -5.04 9.56 18.45; Cl146 -6.84 7.86 18.04; Cl147 -7.09 10.76 19.98; Cl148 -4.33 8.43 20.37; Cl149 -3.67 11.48 18.78", "the path's end": "Zr105 -3.53 9.50 14.81; O110 -5.40 8.90 15.69; Zr113 -6.78 10.86 15.04; Zr115 -6.91 7.27 15.28; O131 -3.49 10.18 16.95; O134 -6.36 10.87 17.18; H138 -6.28 11.73 17.62; H140 -10.03 12.07 19.16; H142 -2.68 9.84 17.35; Hf145 -5.18 9.28 17.77; Cl146 -7.12 7.67 18.03; Cl147 -9.07 11.40 18.65; Cl148 -3.62 7.49 18.38; Cl149 -5.14 10.32 19.90"}, "notes_on_the_results": {"doubts": ["The path's start lies 0.99 eV above the adsorbed complex. No path up to it was converged, so a higher saddle may lie there. Or a much easier way may start from that complex.", "By the adsorbed complex, O134–H138 parted too. The equation doesn't show that, and the energies include it."]}, "run_times": ["search for the step's paths with the learned potential PET-MAD and D3(BJ) (149 atoms): 9,089 s on 16 vCPUs (AMD EPYC).", "first guesses at the step's saddles with the learned potential PET-MAD and D3(BJ) (149 atoms): 585 s on 16 vCPUs (AMD EPYC).", "searches for saddles and their ends with a learned potential, and not DFT, 3 runs (149 atoms): 59 to 494 s each on one shared H100.", "turning groups about their bonds, with no energies: 4 s on 4 vCPUs (AMD EPYC).", "relaxations with a learned potential, and not DFT, 2 runs (147 to 149 atoms): 51 to 64 s each on one shared H100.", "checks of the proposed structures with the learned potential PET-MAD and D3(BJ), 2 runs (149 atoms): 72 to 790 s each on 8 vCPUs (AMD EPYC).", "r²SCAN+rVV10 relaxation in VASP, with the learned potential PET-MAD choosing the steps, 11 runs (144 to 149 atoms): 466 to 1,268 s each on 32 vCPUs (AMD EPYC, Intel Xeon).", "r²SCAN+rVV10 single point in VASP, after a rough start in RPBE, 14 runs (144 to 149 atoms): 373 to 1,152 s each on 32 vCPUs (AMD EPYC, Intel Xeon).", "r²SCAN+rVV10 relaxation of a molecule in VASP, with the learned potential PET-MAD choosing the steps, 2 runs (2 to 5 atoms): 120 to 147 s each on 8 vCPUs (AMD EPYC).", "r²SCAN+rVV10 single point of a molecule in VASP, after a rough start in RPBE, 2 runs (2 to 5 atoms): 154 to 165 s each on 8 vCPUs (AMD EPYC).", "r²SCAN+rVV10 search for saddles and their ends in VASP, with the learned potential PET-MAD choosing the steps (149 atoms): 18,877 s on 32 vCPUs (Intel Xeon).", "search for the lowest product with the learned potential PET-MAD and D3(BJ) (149 atoms): 1,066 s on 16 vCPUs (AMD EPYC).", "rev-vdW-DF2 single point of a molecule in VASP, after a rough start in RPBE, 2 runs (2 to 5 atoms): 72 to 198 s each on 8 vCPUs (AMD EPYC).", "RPBE single point of a molecule in VASP, after a rough start in RPBE, 2 runs (2 to 5 atoms): 14 to 29 s each on 8 vCPUs (AMD EPYC, Intel Xeon).", "HSE06-D3(BJ) single point of a molecule in VASP, after a rough start in RPBE, 2 runs (2 to 5 atoms): 45 to 67 s each on 8 vCPUs (AMD EPYC, Intel Xeon).", "rev-vdW-DF2 single point in VASP, after a rough start in RPBE, 5 runs (144 to 149 atoms): 454 to 919 s each on 16 vCPUs (AMD EPYC, Intel Xeon).", "RPBE single point in VASP, after a rough start in RPBE, 5 runs (144 to 149 atoms): 293 to 511 s each on 16 vCPUs (AMD EPYC, Intel Xeon).", "HSE06-D3(BJ) single point in VASP, after a rough start in RPBE, 5 runs (144 to 149 atoms): 1,101 to 2,919 s each on 32 vCPUs (AMD EPYC, Intel Xeon).", "r²SCAN+rVV10 force constants by finite differences in VASP, 5 runs (144 to 149 atoms): 5,870 to 27,547 s each on 32 vCPUs (AMD EPYC, Intel Xeon).", "r²SCAN+rVV10 force constants by finite differences in VASP, 2 runs (2 to 5 atoms): 464 to 1,186 s each on 8 vCPUs (AMD EPYC, Intel Xeon)."]}